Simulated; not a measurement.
{"material": "amorphous SiO₂/largely crystalline HfO₂ with an oxide layer of 75% Be and 25% In", "family": "dipole layers between amorphous silica and largely crystalline hafnia", "design": {"dopant": "In", "codopant": "Be", "share": 75}, "added_cations_1e14_per_cm2": {"Be": 5.44, "In": 1.81}, "method": "Learned potentials made this structure. NEP89 quenched the two films, and PET-MAD relaxed them, and then, with every mass set to 25 u, melted the middle of the stack at 5000 K, held it at 3200 K for 4.5 ps, cooled it to 1400 K in 9 ps and then to 100 K, and relaxed it. r²SCAN at 500 eV (PAW, Γ point, dipole correction) then relaxed it for up to 12 steps, towards 0.12 eV/Å. Atoms tagged 0 stayed where the potentials put them, and those tagged 2 moved as one body. The undoped stacks' and crystalline oxides' values were calculated beforehand in the DFT code, with the same PAW files. A threshold shift is the vacuum step of a blank, which is the same stack with a layer of HfO₂, less this stack's.", "check_against_measurements": "This method missed its check: for six elements, differences between mean shifts were 0.32 V off, where 0.25 was allowed and predicting no change gives 0.44. That supports a large change's direction, and not its size. The other quantities are unchecked. No measured shift was compared for Be. No measured shift was compared for In.", "limits": "There is no silicon channel, gate metal or fixed charge, and the layer was put at the interface by hand. The potentials have no explicit long-range electrostatics. PET-MAD's energies favour large dipoles more than r²SCAN's do, so it probably exaggerates differences between layers. The slab's free faces can set its gap. The melt's height is fixed by an assumed volume for each oxide, which the added thickness mostly repeats.", "note": "This is one small glass. Its step scatters from glass to glass by 0.6 to 1.2 V, depending on the layer, so only the mean of many is a prediction. A state's shares are as the DFT code divides it among the atoms, and another division would give other shares.", "zero_of_the_shifts": "The blank only adds HfO₂ to HfO₂, which should shift nothing, yet its vacuum step lies 0.26 ± 0.05 V from that of the stack with no layer, for an unknown cause. So the zero of these shifts is unsure by about that much, and those from the blank were mostly more negative than the measured ones.", "threshold_shift_of_all_cells_V": {"mean": 0.143, "standard_error": 0.076, "cells": 128, "mean_from_the_stack_with_no_layer": 0.407}, "r2SCAN": {"vacuum_step_hafnia_less_silica_eV": -2.549, "slab_gap_eV": 3.599, "highest_filled_state_shares": {"Si": 0.04, "O": 0.94, "Hf": 0.0, "Be": 0.02, "In": 0.0}, "lowest_empty_state_shares": {"Si": 0.01, "O": 0.48, "Hf": 0.38, "Be": 0.01, "In": 0.13}, "threshold_shift_V": 0.708, "largest_force_left_eV_per_angstrom": 0.081, "dopants": {"Be": {"effective_coordination_number": 3.05, "oxygen_bond_angstrom": 1.571, "share_of_its_oxygens_on_Si": 0.59, "share_of_its_oxygens_on_Hf": 0.53}, "In": {"effective_coordination_number": 4.45, "oxygen_bond_angstrom": 2.091, "share_of_its_oxygens_on_Si": 0.73, "share_of_its_oxygens_on_Hf": 0.36}}, "Si_O_Si_bridges": 38, "oxygens_on_one_Si": 20, "O_O_bonds": 0}, "structure_from_the_learned_potentials": {"cell_angstrom": [10.5, 10.5, 28.0], "elements": "Si O O O O Si Si O O O Si O Si O O Si Si O Si Si O O O O O O O Si O O Si O O O O O O O Si O Si Si O O Si O Si O O O O Si O O O O Si O O O Si O O Si O O Si O O Si Si Si O O O O Hf O O Hf Hf O O O O O Hf O O O O O Hf O O O Hf O O O O O O Hf O O Hf Hf Hf O O O O O Hf O O Hf Hf Hf O O Hf O O Hf O O O O Hf Hf O O Hf O Hf O Hf Hf O Hf Hf O Be O In O O O O Be O O Be Be Be O Be In O", "tags": "11111010010010001101010101001101001111001001101010010010000111100101101111211121121112111212112221221111212212122111111222222121212211222212222211111111111111111", "positions_angstrom": [[9.12, 4.5, 11.757], [7.434, 9.614, 12.346], [1.972, 9.464, 11.897], [9.011, 7.651, 13.008], [2.824, 4.53, 12.341], [1.683, 9.349, 5.904], [9.163, 6.836, 9.591], [3.358, 4.165, 8.5], [4.925, 0.256, 5.662], [8.503, 8.1, 10.364], [9.61, 0.079, 6.089], [5.833, 0.377, 8.129], [2.992, 3.876, 13.846], [0.012, 7.313, 8.781], [5.95, 8.423, 5.332], [5.747, 9.278, 8.398], [7.811, 2.275, 9.916], [2.106, 5.057, 14.671], [7.364, 8.308, 6.176], [5.025, 2.24, 10.897], [2.105, 6.207, 7.748], [0.162, 4.485, 12.451], [8.967, 1.576, 5.91], [7.008, 7.731, 18.33], [4.511, 8.769, 7.453], [5.403, 8.716, 9.851], [7.072, 8.589, 7.76], [4.584, 9.181, 5.859], [8.049, 0.857, 10.591], [0.738, 1.373, 11.843], [1.116, 0.447, 8.209], [5.156, 3.16, 12.259], [8.209, 4.13, 6.601], [3.106, 8.949, 5.181], [8.947, 5.533, 17.223], [1.432, 6.803, 11.886], [6.286, 2.8, 9.998], [5.304, 0.716, 11.429], [8.014, 2.541, 6.833], [8.266, 6.064, 8.501], [8.662, 8.7, 11.844], [0.682, 6.831, 7.376], [0.907, 7.991, 6.298], [9.914, 9.771, 11.782], [6.133, 0.089, 12.664], [1.533, 2.036, 8.194], [9.58, 2.283, 15.439], [8.243, 2.182, 8.404], [1.481, 4.951, 10.086], [2.145, 10.183, 7.216], [6.48, 2.259, 6.425], [0.862, 10.384, 11.257], [10.131, 0.107, 7.646], [10.202, 5.732, 6.72], [6.944, 1.394, 13.374], [7.892, 6.78, 6.007], [8.597, 5.654, 6.951], [3.987, 2.076, 7.234], [8.492, 9.428, 5.769], [9.268, 5.788, 10.824], [1.503, 5.194, 11.676], [3.668, 6.491, 9.815], [8.908, 3.197, 10.795], [5.31, 1.259, 6.866], [0.48, 10.253, 5.21], [3.698, 2.128, 9.931], [3.064, 2.584, 8.432], [1.114, 10.362, 9.692], [3.949, 7.892, 11.981], [2.675, 5.5, 9.067], [2.374, 8.001, 12.42], [9.373, 7.569, 14.624], [7.973, 7.609, 15.438], [9.283, 3.111, 18.17], [1.964, 9.266, 21.005], [1.755, 3.152, 17.955], [6.413, 3.389, 13.842], [10.193, 8.87, 15.168], [8.962, 9.266, 21.004], [2.817, 6.895, 15.488], [1.944, 6.989, 18.638], [3.714, 8.94, 22.818], [4.478, 6.326, 16.754], [5.535, 9.802, 17.641], [0.244, 0.358, 19.073], [1.96, 1.293, 20.804], [0.194, 4.358, 17.553], [0.253, 5.539, 19.19], [3.603, 5.251, 19.139], [5.463, 4.014, 21.004], [4.03, 2.251, 17.951], [8.964, 4.018, 21.007], [5.439, 6.354, 18.682], [5.593, 4.414, 17.778], [3.713, 1.247, 22.758], [0.212, 6.499, 22.768], [3.715, 10.379, 21.287], [4.594, 7.237, 14.393], [7.213, 6.498, 22.763], [1.964, 4.018, 21.002], [0.089, 7.977, 18.462], [8.683, 9.691, 17.572], [3.668, 10.472, 19.172], [5.503, 1.061, 18.653], [0.216, 3.688, 22.817], [3.874, 7.831, 18.859], [5.463, 7.794, 22.394], [0.212, 10.381, 21.288], [7.487, 3.983, 17.201], [7.212, 3.688, 22.819], [10.302, 6.272, 14.826], [0.212, 8.942, 22.817], [8.961, 1.294, 20.807], [5.234, 9.705, 13.616], [3.626, 4.181, 17.399], [2.168, 2.517, 13.914], [10.473, 3.691, 15.566], [8.874, 1.062, 18.496], [8.847, 6.847, 18.715], [8.962, 7.794, 22.394], [8.964, 6.545, 20.81], [3.714, 6.498, 22.766], [5.462, 2.542, 22.393], [5.461, 1.293, 20.807], [0.213, 1.248, 22.76], [2.108, 1.242, 18.524], [7.211, 8.939, 22.818], [1.968, 5.575, 17.138], [5.461, 6.541, 20.81], [6.748, 4.748, 15.405], [8.963, 2.543, 22.393], [1.962, 7.795, 22.397], [7.23, 10.482, 19.275], [4.39, 3.804, 14.702], [0.214, 5.133, 21.294], [5.464, 9.264, 21.002], [3.714, 5.132, 21.292], [7.214, 1.247, 22.764], [0.229, 9.507, 16.935], [7.214, 5.13, 21.292], [1.962, 6.545, 20.813], [1.963, 2.543, 22.39], [7.214, 10.381, 21.29], [3.713, 3.689, 22.817], [4.28, 9.22, 18.378], [7.024, 2.096, 17.916], [6.217, 6.713, 15.409], [9.881, 1.155, 16.56], [8.022, 2.73, 15.479], [2.25, 8.052, 14.013], [2.016, 8.107, 16.874], [4.648, 8.358, 13.328], [10.046, 1.739, 13.966], [7.946, 4.312, 12.86], [0.469, 4.951, 14.63], [4.402, 7.693, 10.399], [0.995, 1.92, 13.258], [7.311, 5.368, 19.194], [7.144, 9.312, 18.019], [8.921, 1.189, 12.353], [1.839, 0.214, 16.959]]}, "structure_after_r2SCAN": {"cell_angstrom": [10.5, 10.5, 28.0], "elements": "Si O O O O Si Si O O O Si O Si O O Si Si O Si Si O O O O O O O Si O O Si O O O O O O O Si O Si Si O O Si O Si O O O O Si O O O O Si O O O Si O O Si O O Si O O Si Si Si O O O O Hf O O Hf Hf O O O O O Hf O O O O O Hf O O O Hf O O O O O O Hf O O Hf Hf Hf O O O O O Hf O O Hf Hf Hf O O Hf O O Hf O O O O Hf Hf O O Hf O Hf O Hf Hf O Hf Hf O Be O In O O O O Be O O Be Be Be O Be In O", "tags": "11111010010010001101010101001101001111001001101010010010000111100101101111211121121112111212112221221111212212122111111222222121212211222212222211111111111111111", "positions_angstrom": [[9.111, 4.476, 11.756], [7.418, 9.577, 12.339], [1.961, 9.408, 11.868], [9.02, 7.62, 12.996], [2.81, 4.477, 12.336], [1.683, 9.349, 5.904], [9.17, 6.816, 9.588], [3.358, 4.165, 8.5], [4.925, 0.256, 5.662], [8.492, 8.058, 10.372], [9.61, 0.079, 6.089], [5.833, 0.377, 8.129], [2.976, 3.821, 13.84], [0.012, 7.313, 8.781], [5.95, 8.423, 5.332], [5.747, 9.278, 8.398], [7.791, 2.24, 9.907], [2.083, 4.997, 14.662], [7.364, 8.308, 6.176], [5.019, 2.217, 10.89], [2.105, 6.207, 7.748], [0.152, 4.445, 12.451], [8.967, 1.576, 5.91], [6.947, 7.682, 18.291], [4.511, 8.769, 7.453], [5.4, 8.708, 9.853], [7.072, 8.589, 7.76], [4.584, 9.181, 5.859], [8.025, 0.812, 10.561], [0.747, 1.334, 11.842], [1.116, 0.447, 8.209], [5.149, 3.13, 12.259], [8.209, 4.13, 6.601], [3.106, 8.949, 5.181], [8.907, 5.486, 17.201], [1.427, 6.751, 11.876], [6.276, 2.78, 9.998], [5.299, 0.694, 11.411], [8.014, 2.541, 6.833], [8.266, 6.064, 8.501], [8.655, 8.673, 11.84], [0.682, 6.831, 7.376], [0.907, 7.991, 6.298], [9.906, 9.746, 11.768], [6.131, 0.075, 12.648], [1.533, 2.036, 8.194], [9.542, 2.24, 15.409], [8.243, 2.182, 8.404], [1.48, 4.919, 10.073], [2.145, 10.183, 7.216], [6.48, 2.259, 6.425], [0.862, 10.349, 11.244], [10.131, 0.107, 7.646], [10.202, 5.732, 6.72], [6.95, 1.379, 13.346], [7.892, 6.78, 6.007], [8.597, 5.654, 6.951], [3.987, 2.076, 7.234], [8.492, 9.428, 5.769], [9.286, 5.739, 10.798], [1.494, 5.144, 11.664], [3.647, 6.493, 9.837], [8.883, 3.137, 10.839], [5.31, 1.259, 6.866], [0.48, 10.253, 5.21], [3.689, 2.118, 9.931], [3.064, 2.584, 8.432], [1.115, 10.345, 9.684], [3.95, 7.871, 12.003], [2.675, 5.5, 9.067], [2.361, 7.955, 12.403], [9.364, 7.513, 14.607], [7.962, 7.55, 15.414], [9.251, 3.054, 18.138], [1.912, 9.23, 20.97], [1.718, 3.122, 17.937], [6.409, 3.361, 13.828], [10.179, 8.812, 15.167], [8.91, 9.23, 20.969], [2.762, 6.87, 15.474], [1.901, 6.937, 18.619], [3.662, 8.904, 22.783], [4.423, 6.242, 16.727], [5.492, 9.746, 17.601], [0.2, 0.31, 19.039], [1.908, 1.257, 20.769], [0.151, 4.317, 17.526], [0.201, 5.492, 19.165], [3.548, 5.209, 19.104], [5.411, 3.978, 20.969], [3.984, 2.198, 17.897], [8.912, 3.982, 20.972], [5.38, 6.303, 18.651], [5.544, 4.343, 17.778], [3.661, 1.211, 22.723], [0.16, 6.463, 22.734], [3.663, 10.343, 21.252], [4.552, 7.288, 14.439], [7.161, 6.462, 22.728], [1.912, 3.982, 20.967], [0.04, 7.924, 18.442], [8.634, 9.629, 17.55], [3.621, 10.422, 19.13], [5.456, 1.012, 18.595], [0.164, 3.652, 22.782], [3.842, 7.785, 18.83], [5.411, 7.758, 22.359], [0.16, 10.345, 21.253], [7.438, 3.945, 17.187], [7.16, 3.652, 22.784], [10.294, 6.219, 14.815], [0.16, 8.906, 22.782], [8.909, 1.258, 20.772], [5.212, 9.73, 13.62], [3.582, 4.134, 17.346], [2.171, 2.452, 13.92], [10.435, 3.643, 15.542], [8.822, 1.015, 18.453], [8.796, 6.81, 18.674], [8.91, 7.758, 22.36], [8.912, 6.509, 20.775], [3.662, 6.462, 22.731], [5.41, 2.506, 22.358], [5.409, 1.257, 20.772], [0.161, 1.212, 22.725], [2.069, 1.207, 18.481], [7.159, 8.903, 22.783], [1.908, 5.548, 17.113], [5.409, 6.505, 20.775], [6.721, 4.725, 15.404], [8.911, 2.507, 22.358], [1.91, 7.759, 22.363], [7.174, 10.433, 19.238], [4.368, 3.767, 14.71], [0.162, 5.097, 21.26], [5.412, 9.228, 20.967], [3.662, 5.096, 21.258], [7.162, 1.211, 22.73], [0.195, 9.464, 16.924], [7.162, 5.094, 21.257], [1.91, 6.509, 20.778], [1.911, 2.507, 22.355], [7.162, 10.345, 21.256], [3.661, 3.653, 22.783], [4.228, 9.173, 18.329], [6.982, 2.043, 17.875], [6.185, 6.687, 15.4], [9.813, 1.1, 16.526], [7.987, 2.694, 15.449], [2.197, 8.004, 13.994], [1.992, 8.085, 16.877], [4.616, 8.386, 13.35], [10.026, 1.698, 13.944], [7.924, 4.334, 12.856], [0.45, 4.892, 14.596], [4.399, 7.691, 10.405], [0.986, 1.869, 13.259], [7.269, 5.323, 19.158], [7.096, 9.263, 17.987], [8.922, 1.176, 12.304], [1.788, 0.2, 16.92]]}, "run_times": ["melt and quench of 2 cells with the learned potential PET-MAD, 64 runs (161 atoms): 4,097 to 6,039 s each on 4 vCPUs (AMD EPYC).", "r²SCAN relaxation, 128 runs (161 atoms): 120 to 942 s each on 16 vCPUs (AMD EPYC, Intel Xeon).", "HSE06 single point, 4 runs (161 atoms): 430 to 622 s each on 16 vCPUs (AMD EPYC)."]}